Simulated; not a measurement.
{"formula": "Dy3TaO7", "space_group": "C222_1", "property": "refractive index and optical absorption", "method": {"name": "r²SCAN by independent particles, moved to HSE06's gap, without excitons, local fields, phonons or spin–orbit coupling", "program": "our DFT code"}, "notes": ["The 4f electrons of Dy are held in the core, so every transition from or to them is missing, and the real crystal can absorb light below these onsets.", "The onsets share the error of HSE06's gap. In our tests on 35 oxides of early transition metals to which it gave over 4 eV, HSE06's gap was always wider than the measured one, mostly an edge of absorption, by 1.0 eV on average.", "Coordinates of k are in the reciprocal axes of the conventional cell.", "The remaining notes are on the crystal's structure and ground state.", "Dy is calculated as trivalent, with its 4f electrons held in the core, so their moment and levels are left out. Its PAW file is pslibrary's, regenerated with an added f projector that was set by agreement with VASP.", "The gap in r²SCAN is usually too narrow, but the 4f levels that are left out, above all Pr's and Tb's, can really lie inside a wide gap, and make the real one narrower still.", "The ground state's values with spin–orbit coupling are our DFT code's without it, plus the changes that VASP finds in r²SCAN, since our DFT code can't add it with our PAW files that hold 4f electrons in the core."], "caution": "Some of these results are doubtful; see the notes after them.", "values": {"refractive_index_at_long_wavelengths": 1.99, "electronic_permittivity": 3.98, "refractive_index_at_589_nm": 2.03, "refractive_index_at_589_nm_by_polarisation": {"along a": 2.05, "along b": 2.05, "along c": 1.99}, "birefringence_at_long_wavelengths": 0.054, "birefringence_at_589_nm": 0.059, "abbe_number": 41, "onset_of_direct_absorption_at_1_per_μm_eV": 5.48, "onset_above_band_gap_eV": 0.37, "onset_of_direct_absorption_at_10_per_μm_eV": 6.03, "direct_absorption_at_589_nm_per_μm": 0, "efficiency_of_an_ideal_solar_cell_0.5_μm_thick_by_direct_absorption_percent": 0.0}, "structure": {"cell": {"a": 7.511, "b": 10.474, "c": 7.414}, "sites": [["Dy", "4a", 0.0349, 0, 0], ["Dy", "8c", 0.2322, 0.2681, 0.7589], ["Ta", "4a", 0.5019, 0, 0], ["O", "4b", 0, 0.1292, 0.25], ["O", "4b", 0, 0.5685, 0.25], ["O", "4b", 0, 0.861, 0.25], ["O", "8c", 0.1791, 0.3714, 0.0441], ["O", "8c", 0.2054, 0.3773, 0.4759]], "relaxed_in": "r²SCAN", "starting_structure": "a calculated one from the Materials Project"}, "ground_state": {"method": "r²SCAN", "program": "our DFT code", "energy_above_hull_meV_per_atom": 0, "magnetic_order_without_4f_moments": "none"}, "notes_on_the_results": {"notes": ["Every transition is moved up by 1.08 eV, which makes the least direct gap 5.36 eV, as in HSE06. The band gap in HSE06 is 5.11 eV, and without phonons nothing is absorbed between the two.", "The transition across r²SCAN's least direct gap, at a point near k = (0.17, 0, 0), is forbidden or nearly so: its Kane energy 2|p|²/m is under 0.01 eV. The first transition at that point whose mean Kane energy is 1 eV or more lies 0.78 eV higher.", "Some polarisation reaches 1 per μm at 5.45 eV, and at 5.62 eV all of them do, a spread of 0.17 eV. By axis, it is first reached at 5.47 eV along a, 5.62 eV along b and 5.45 eV along c.", "Up to 12 eV, the mean ε₂, smoothed, has peaks of 4.2 at 7.2 eV, 4.7 at 8.2 eV and 5.3 at 10.4 eV.", "Spin–orbit coupling, which is left out, narrows the least direct gap by an estimated 0.10 eV, and may move the onsets by as much."], "on_the_method": {"known_error": "We have no test with 4f electrons held in the core, and in our tests on 54 other crystals with direct gaps over 1.2 eV, it missed the refractive index measured below the gap by 3% on average."}}, "run_times": {"this_property": ["Our DFT code, HSE06 single point with band energies (22 atoms, 3×3×3 k-mesh, bands at 7 k-points): 3.6 min on 16 vCPUs (AMD EPYC).", "Our DFT code, r²SCAN single point with independent-particle optics, 2 runs (22 atoms, 60 k-points): 44 s (1 k-point for the optics, 78 empty bands) and 7.5 min (104 empty bands) on 4 vCPUs (AMD EPYC).", "Together these used 91 vCPU-minutes."]}}